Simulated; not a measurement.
{"formula": "Mg4Te3S", "space_group": "Pmm2", "property": "Seebeck coefficient against doping and temperature", "of": {"carriers": "holes"}, "method": {"name": "Boltzmann equation at a constant relaxation time, on r²SCAN's bands with spin–orbit coupling and without rVV10", "program": "The DFT code and BoltzTraP2 26.3.1", "known_error": "In our only tests with gaps over 1 eV in r²SCAN, on three oxides and TiCoSb, whose gaps reach 2.2 eV, it fell short of all 14 measured coefficients, typically by a third. Our checks add no k-points between the lines that a note describes, so a value can occasionally be off by several times what they show, above all where many bands cross near an edge, as in a supercell."}, "notes": ["Each mass is that of one parabolic band with as many holes and the same conductivity or Seebeck coefficient.", "While one sign of carrier conducts, the coefficient depends on how the relaxation time changes with energy, and not on its length. The second set of values has scattering in proportion to the density of states, which in doped crystals missed measurements by more, nearly always falling short, and sometimes had the wrong sign.", "The highest power factor is sought among the dopings of 10¹⁷ to 10²¹ per cm³ that give the coefficient the carriers' own sign, and leave the Fermi level within 0.5 eV of the gap.", "Doping only moves the Fermi level in the static crystal's bands, which is crude at 10²¹ per cm³. Phonon drag and polarons are left out, and whether the crystal can be so doped or so heated isn't calculated.", "The remaining notes are on the crystal's structure and ground state.", "The gap in r²SCAN+rVV10 is typically 20 to 30% too narrow, by our tests."], "caution": "Some of these results are doubtful; see the notes after them.", "values": {"net_doping_per_cm3": [1e+18, 1e+19, 1e+20, 1e+21], "seebeck_coefficient_microvolt_per_K": {"300 K": [547, 349, 153, 21], "600 K": [608, 409, 212, 58], "900 K": [654, 456, 260, 100]}, "seebeck_coefficient_with_scattering_by_density_of_states_microvolt_per_K": {"300 K": [531, 334, 140, -22], "600 K": [584, 386, 187, -6], "900 K": [616, 417, 218, 25]}, "seebeck_coefficient_by_axis_microvolt_per_K": {"a": {"300 K": [547, 349, 152, 10], "600 K": [604, 405, 207, 41], "900 K": [644, 446, 249, 82]}, "b": {"300 K": [512, 316, 140, 160], "600 K": [714, 519, 347, 231], "900 K": [852, 654, 460, 256]}, "c": {"300 K": [552, 354, 159, 33], "600 K": [618, 420, 223, 59], "900 K": [660, 461, 264, 87]}}, "conductivity_over_relaxation_time_1e18_per_ohm_m_s": {"300 K": [0.036, 0.36, 3.5, 20], "600 K": [0.031, 0.31, 3.0, 19], "900 K": [0.026, 0.26, 2.5, 17]}, "conductivity_over_relaxation_time_by_axis_1e18_per_ohm_m_s": {"a": {"300 K": [0.091, 0.9, 8.8, 45], "600 K": [0.078, 0.78, 7.4, 41], "900 K": [0.062, 0.62, 5.9, 37]}, "b": {"300 K": [0.0015, 0.015, 0.12, 2.5], "600 K": [0.0015, 0.015, 0.15, 4.0], "900 K": [0.0027, 0.027, 0.29, 5.3]}, "c": {"300 K": [0.016, 0.16, 1.6, 12], "600 K": [0.015, 0.15, 1.5, 11], "900 K": [0.013, 0.13, 1.2, 9.0]}}, "fermi_level_below_the_valence_band_top_eV": {"300 K": [-0.11, -0.05, 0.03, 0.24], "600 K": [-0.26, -0.14, -0.01, 0.22], "900 K": [-0.44, -0.26, -0.07, 0.19]}, "conductivity_mass_in_electron_masses": {"300 K": [0.78, 0.78, 0.81, 1.4], "600 K": [0.9, 0.9, 0.94, 1.5], "900 K": [1.1, 1.1, 1.1, 1.7]}, "seebeck_mass_in_electron_masses": {"300 K": [1.5, 1.5, 1.4, 0.7], "600 K": [1.2, 1.2, 1.1, 0.99], "900 K": [1.2, 1.2, 1.1, 1.2]}, "highest_power_factor_over_relaxation_time_1e10_W_per_m_K2_s": {"300 K": 8.3, "600 K": 14, "900 K": 20}, "doping_at_that_power_factor_per_cm3": {"300 K": 8e+19, "600 K": 2e+20, "900 K": 3e+20}, "seebeck_coefficient_at_that_power_factor_microvolt_per_K": {"300 K": 172, "600 K": 177, "900 K": 174}, "gap_of_these_bands_eV": 2.3}, "structure": {"cell": {"a": 4.413, "b": 8.891, "c": 6.171}, "sites": [["Mg", "1a", 0, 0, 0], ["Mg", "1b", 0, 0.5, 0.0623], ["Mg", "2h", 0.5, 0.2737, 0.4969], ["Te", "1c", 0.5, 0, 0.2703], ["Te", "2g", 0, 0.2645, 0.7666], ["S", "1d", 0.5, 0.5, 0.2635]], "relaxed_in": "r²SCAN+rVV10", "starting_structure": "a calculated one from the Materials Project"}, "ground_state": {"method": "r²SCAN+rVV10", "program": "dft", "energy_above_hull_meV_per_atom": 44, "magnetic_order": "none"}, "notes_on_the_results": {"notes": ["The bands have a gap of 2.30 eV, against a gap of 2.39 eV without spin–orbit coupling.", "Within 0.3 eV of their top, the valence bands have maxima at the zone-boundary point k = (0, 0.5, 0) (one valley) and at Γ (one valley, 0.25 eV lower). Here k is in the reciprocal axes of the conventional cell. Valleys with a barrier of under 15 meV between them count as one. Where two bands cross, the interpolation can make the crossing look like a valley.", "The sums count the calculated bands' states within 1.2 eV of the band edges, with BoltzTraP2's limit on the Fermi function's argument (fd._FD_XMAX) set to 60. For the second set, our script finds the mean squared velocity at each energy in bins of 0.005 meV, on up to eight randomly shifted k-meshes.", "BoltzTraP2 interpolated the bands from 417 k-points that symmetry leaves distinct, and misses further points near the edges by about 1 meV. The crystal's lattice planes lie up to 8.9 Å apart, so each k-point near a band edge was put on a line of 12 across the zone, at right angles to those planes. As a check, the sums were repeated with lines of half as many, and with a Fourier series that is smoother from one line to the next, each time with other random shifts. That changes the given tables of Seebeck coefficients and conductivities by 1% or less, with a coefficient's size taken as at least 86 μV/K and at most 500.", "The values without an axis are for grains of all orientations side by side. It can conduct under 5% as well along b as it does at best, so the coefficient there is of little use.", "The remaining notes are on the crystal's structure and ground state.", "Another structure of this formula, one from Alexandria in space group Pmn2_1, lies 15 meV per atom below the crystal."]}, "run_times": {"this_property": ["r²SCAN single point, 2 runs (8 atoms): 7 s (36 k-points) and 11 s (144 k-points) on 4 vCPUs (AMD EPYC).", "r²SCAN single point with band energies, 3 runs (8 atoms, 36 k-points): from 6 s (bands at 7 k-points) to 16 s (bands at 79 k-points) on 4 vCPUs (AMD EPYC), summing to 31 s.", "r²SCAN+SOC single point with band energies, 2 runs (8 atoms, 36 k-points): 27 s (bands at 36 k-points) and 61 s (bands at 93 k-points) on 4 vCPUs.", "r²SCAN+SOC single point with band energies, 2 runs (8 atoms, 36 k-points): 18 s (bands at 85 k-points) and 47 s (bands at 237 k-points) on 16 vCPUs.", "BoltzTraP2, band interpolation and Boltzmann transport, 3 runs (8 atoms, 16 bands): from 14 s (417 irreducible k-points) to 18 s (289 irreducible k-points) on 4 vCPUs (Intel Xeon), summing to 50 s.", "BoltzTraP2, band interpolation and search for valleys (8 atoms, 16 bands, 186 irreducible k-points): 3 s on 4 vCPUs (AMD EPYC).", "Together these used 30 vCPU-minutes."]}}